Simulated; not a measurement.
{"formula": "LaPdSbO6", "space_group": "P312", "property": "point defect", "of": {"defect": "N on O's site"}, "method": {"name": "DD-RSH-CAM supercell at one k-point, with the atoms held where r²SCAN left them after a search in PBEsol, and corrected for its size", "program": "VASP 6.6.1, with our DFT code for the band gap and the permittivities, and pydefect 0.10.1 for the correction", "known_error": "Four deep acceptors' levels were 0.4 to 1.2 eV deeper than measured."}, "notes": ["Charges from +1 to −1 were calculated, in a supercell of 72 atoms whose images lie 10.5 Å apart. There, at one mean-value k-point, away from Γ, VASP relaxed nine defect structures with PBEsol, and then, with r²SCAN, the best at each charge that the defect held. A relaxation stops, often at its first step in the second functional, once it is predicted to gain under 4 meV more in the first or 8 meV in the second, and that gain is counted. One that runs out of steps may have up to 50 meV left. The size correction (after Kumagai and Oba) uses a static permittivity of 12.9 to 15.3 by axis.", "Only the nearest neighbours are listed, so longer bonds may be left out.", "The remaining notes are on the crystal's structure and ground state.", "In our tests on compounds of Rh, Ir, Pd, Pt or Au with oxygen or a halogen, the gap in r²SCAN was typically 30 to 50% narrower than HSE06's, which may itself be too wide."], "caution": "Some of these results are doubtful; see the notes after them.", "structure": {"cell": {"a": 5.232, "c": 5.237}, "sites": [["La", "1a", 0, 0, 0], ["Pd", "1d", "1/3", "2/3", 0.5], ["Sb", "1f", "2/3", "1/3", 0.5], ["O", "6l", 0.3673, 0.0014, 0.7107]], "relaxed_in": "r²SCAN", "starting_structure": "a calculated one, made by putting other elements into a structure from the Materials Project or the Crystallography Open Database and relaxing it with the learned potential PET-OMat"}, "values": {"host_band_gap_eV": 4.88, "stable_charges": [1, 0, -1], "transition_levels": [{"charges": "+1/0", "above_valence_band_eV": 0.49, "below_conduction_band_eV": 4.39}, {"charges": "0/-1", "above_valence_band_eV": 3.69, "below_conduction_band_eV": 1.19}]}, "ground_state": {"method": "r²SCAN", "program": "our DFT code", "energy_above_hull_meV_per_atom": 0, "magnetic_order": "none"}, "notes_on_the_results": {"notes": ["VASP then ran DD-RSH-CAM on three of the defect's structures and on the perfect cell, with the atoms held. Those are the states that were stable in r²SCAN or might become so, and the hybrid hasn't tested any other charge. The valence-band top is the perfect cell's highest level, moved by r²SCAN's step from its k-point to the true top, and the gap of 4.9 eV is DD-RSH-CAM's by our DFT code. These values leave out spin–orbit coupling, which narrows the ground state's gap by 0.05 eV. DD-RSH-CAM's share of exact exchange falls from 100% at short range to 20% at long range, which is the inverse of the crystal's electronic permittivity, and is half way between at 0.3 Å. Where a band edge is made of d levels whose shell isn't full, DD-RSH-CAM's gap can be far too wide: by 1 to 3 eV in the monoxides from MnO to NiO (Liu et al., 2020, J. Phys.: Condens. Matter 32, 015502). In our tests it is 0.7 eV too wide in TiO₂, whose shell is empty, and in LiCoO₂, whose cobalt has no moment, it is 6.5 eV where HSE06 gives 4.2.", "As the Fermi level rises through the gap, the defect's charge goes from +1 to 0, then −1. (+1/0) lies 0.49 eV above the valence-band top and 4.39 eV below the conduction-band bottom. (0/−1) lies 3.69 eV above the valence-band top and 1.19 eV below the conduction-band bottom.", "Counting from the valence-band top, the study from r²SCAN's energies, in HSE06's gap of 3.6 eV, has (+1/0) at 0.56 eV; (0/−1) at 2.50 eV. That puts (+1/0) 2.99 eV and (0/−1) 1.05 eV below HSE06's conduction-band bottom.", "At a charge of −1, it has 1 Pd at 1.99 Å, 1 Sb at 1.99 Å and 1 La at 2.38 Å, where O had 1 Sb at 1.99 Å, 1 Pd at 2.00 Å and 1 La at 2.44 Å. At a charge of 0, with one unpaired electron and 82% of the atoms' spin on one N, it has 1 Pd at 1.94 Å, 1 Sb at 2.09 Å and 1 La at 2.57 Å, where O had 1 Sb at 1.99 Å, 1 Pd at 2.00 Å and 1 La at 2.44 Å. At a charge of +1, it has 1 Pd at 1.87 Å, 1 Sb at 2.11 Å and 1 La at 2.63 Å, where O had 1 Sb at 1.99 Å, 1 Pd at 2.00 Å and 1 La at 2.44 Å.", "At a charge of +1, DD-RSH-CAM leaves a force of 1.8 eV/Å, net of any in the perfect cell, on an atom, so that state might gain up to some tenths of an eV by relaxing."]}, "run_times": {"this_property": ["Our DFT code, r²SCAN DFPT permittivity and Born charges with their ground state (9 atoms, 5×5×5 k-mesh, further k-points of its own for the field's response): 7 s on 16 vCPUs (AMD EPYC).", "Our DFT code, RPA@r²SCAN dielectric matrix at one q-point with its ground state (9 atoms, 2×2×2 k-mesh, 1,114 empty bands, 150 eV screening cutoff): 14 s on 16 vCPUs (Intel Xeon).", "Our DFT code, DD-RSH-CAM single point (9 atoms, 81 k-points): 19 s on 16 vCPUs (Intel Xeon).", "Our DFT code, DD-RSH-CAM's screened stand-in single point with band energies (9 atoms, 81 k-points, bands at 7 k-points): 57 s on 16 vCPUs (Intel Xeon).", "Our DFT code, r²SCAN single point (9 atoms, 81 k-points): 6 s on 4 vCPUs (AMD EPYC).", "Our DFT code, HSE06 single point with band energies (9 atoms, 81 k-points, bands at 7 k-points): 1.8 min on 16 vCPUs (AMD EPYC).", "Our DFT code, r²SCAN single point with band energies (9 atoms, 6×6×6 k-mesh, bands at 4 k-points): 10 s on 4 vCPUs (AMD EPYC).", "Our DFT code, r²SCAN DFPT Γ-point phonons, permittivity and Born charges with their ground state (9 atoms, 5×5×5 k-mesh, further k-points of its own for the field's response): 99 s on 4 vCPUs (Intel Xeon Platinum 8259CL).", "pydefect, finite-size charge corrections, 10 runs: 2 to 4 s each on 4 vCPUs, summing to 24 s.", "Its runs, timed or not, include those on the perfect crystal, and the semilocal search for the defect's structures."]}}